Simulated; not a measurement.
{"fragment": "MoHI3", "formula": "MoHI3", "face": "Mo(110)", "about": "Part of a network of reactions for the thermal atomic layer deposition of Mo on itself. The slab was cut from the crystal at rev-vdW-DF2's lattice (a = 3.149 Å), and is 6.7 Å thick, with its lowest 50% of atoms held. In rev-vdW-DF2's tests of this slab with Cl, CO and an adatom, a finer k-mesh than the energies' moved an energy of adsorption by up to 0.03 eV (1.5%), a wider cell (where the site was the same) by 0.02 eV (0.8%), and more held layers by 0.02 eV (0.9%), where the percentages are of those energies' mean size. ", "method": "Plane-wave PAW DFT. rev-vdW-DF2 made the structures and vibrations, from starts that learned potentials proposed, and r²SCAN+rVV10, optB88-vdW and RPBE are single points on those structures. optB88-vdW is close kin to rev-vdW-DF2, so their agreement shows little, and RPBE has no dispersion, so it binds large fragments too weakly. A star marks what is adsorbed. Each fragment is alone in its cell on a clean face, where a film that grows is crowded and rough. Energies are electronic, with no zero-point energy unless they say so. The slab is Mo64, with its lowest 32 atoms held, in a cell of 1.12 nm² by 22.5 Å, with a dipole correction. Its k-mesh is 2×2 shifted for structures and 3×3 for energies, which are extrapolated from a Gaussian smearing of 0.2 eV. Each energy had a search for lower electronic states. rev-vdW-DF2's also tested for a magnet, and the other methods have spin only where it found one. Free molecules and solids were relaxed in rev-vdW-DF2 too, in cells and meshes of their own, and each method has one cutoff for them and the slab. Atoms count as bonded within 1.22 times the sum of their covalent radii plus 0.1 Å, and hollows of different stacking aren't told apart. Wavenumbers are with the slab held still, so by the reduced mass the stretch of a bond to one of its atoms is too low, by up to about half where that atom is much the lighter.", "search": "The learned potential PET-MAD relaxed 112 starts, which were made by docking it at random sites. It then tried 64 changes to the lowest. Another learned potential relaxed 144 more starts. DFT relaxed 5 of the proposed structures.", "known_errors": ["Against 9 binding energies of H, O and small molecules on Ru, Rh and Ir, derived from measurements, the mean absolute error was 0.33 eV (29% of the mean size) in rev-vdW-DF2, 0.49 (43%) in r²SCAN+rVV10, 0.33 (29%) in optB88-vdW and 0.29 (25%) in RPBE. In rev-vdW-DF2, all of them were too strong. RPBE's error is mostly that of NH₃ and two alkanes, which it binds too weakly or not at all. In rev-vdW-DF2, 7 differences between them of over 0.2 eV (0.61 on average) were 25% off, and 100% had the right sign. So rev-vdW-DF2 missed our pass mark (0.2 eV and 25%, with differences under 50% off and 85% right in sign). Trends between faces are barely tested. No measured case had a halogen, a precursor or a large ligand, or was on Mo or a compound.", "In all 26 whole reactions that were checked against tabulated enthalpies (of metal halides, carbonyls and RuO₄), all four methods put the way from the gaseous precursor to the film too far uphill, by a mean 1.6 to 1.9 eV a molecule (47% to 57% of the mean size). Their spread doesn't show this error, and how it's shared among the steps is unknown.", "A random 75 early fragments were searched again, about three times as hard and from another seed. In rev-vdW-DF2 that found a state over 0.1 eV lower (3% of a mean formation energy) in 6 of them, by at most 0.8 eV. The larger ones among them had had about 50 to 65 starts on PET-MAD, where later ones have 112."], "first_starts_that_became_something_else_on_PET-MAD": {"MoHI* + 2 I*": 51, "MoHI2* + I*": 20, "MoH* + 3 I*": 4, "MoI* + H* + 2 I*": 3}, "formation_energy_eV": {"reaction": "Mo(solid) + 3 HI(g) → MoHI3* + H2(g)", "rev-vdW-DF2": -6.89, "r²SCAN+rVV10": -7.54, "optB88-vdW": -6.93, "RPBE": -5.1, "range": "2.44 eV, 37% of their mean size (0.65 eV without RPBE)", "signs": "agree"}, "in_rev-vdW-DF2": {"bonded": "Mo to 4 Mo; H to 1 Mo; I to 3 Mo (×3)", "bonds_to_the_slab_Å": {"Mo1–Mo(s)": [2.52, 2.57, 2.61, 3.46], "H2–Mo(s)": [1.91], "I3–Mo(s)": [2.94, 2.95, 2.98], "I4–Mo(s)": [2.83, 2.93, 3.18], "I5–Mo(s)": [2.83, 2.93, 3.14]}, "own_bonds_Å": {"Mo1–H2": 1.86, "Mo1–I3": 2.87, "Mo1–I4": 2.95, "Mo1–I5": 3.03}, "bader_charge_e": -1.22, "bader_charges_e": {"Mo1": 0.37, "H2": -0.39, "I3": -0.4, "I4": -0.4, "I5": -0.4}, "work_function_eV": {"clean": 4.84, "with_it": 4.15}, "d_band_centre_of_the_bonded_atoms_when_clean_eV": -0.21, "largest_move_of_a_slab_atom_Å": 0.09, "wavenumbers_cm-1": "47 48 56 63 74 84 100 102 109 129 162 202 438 1063 1356", "poses_and_their_eV_above_it_on_the_structures_mesh": [["Mo to 4 Mo; H to 1 Mo; I to 3 Mo (×3)", 0.0], ["Mo to 4 Mo; H to 2 Mo; I to 3 Mo (×3)", 0.08]], "structure_Å": "Mo1 0.00 0.00 1.98; H2 1.80 0.46 1.90; I3 0.85 -2.69 2.49; I4 -0.79 2.80 2.47; I5 -2.97 -0.34 2.46; Mo(s) -0.50 -1.69 0.06; Mo(s) -1.41 0.87 0.02; Mo(s) 2.29 -1.74 0.05; Mo(s) 1.39 0.89 0.08; Mo(s) 0.47 -4.28 0.04; Mo(s) -2.32 3.48 0.06; Mo(s) 0.50 3.44 0.03; Mo(s) -3.19 -1.76 0.02; Mo(s) -4.16 0.88 0.07"}, "doubts": ["Some of these results are doubtful; see the notes after them."], "notes_on_the_results": {"doubts": ["In DFT 2 of its 5 starts didn't stay whole, and the lowest of those became MoHI* + 2 I*, so this minimum may be a high and short-lived one, whose energy is no guide to how strongly the face binds it."]}, "run_times": ["a search for a fragment's poses with the learned potential PET-MAD (69 atoms): 392 s on 16 vCPUs (AMD EPYC).", "relaxations with a learned potential, and not DFT (69 atoms): 23 s on one shared H100.", "rev-vdW-DF2 relaxation of a slab, 6 runs (64 to 69 atoms): 29 to 369 s each on 16 vCPUs (AMD EPYC, Intel Xeon).", "rev-vdW-DF2 single point on a slab, with a search for lower electronic states, 3 runs (64 to 69 atoms): 19 to 411 s each on 16 vCPUs (AMD EPYC, Intel Xeon).", "r²SCAN+rVV10 single point on a slab, with a search for lower electronic states, 2 runs (64 to 69 atoms): 123 to 186 s each on 16 vCPUs (AMD EPYC).", "optB88-vdW single point on a slab, with a search for lower electronic states, 2 runs (64 to 69 atoms): 37 to 67 s each on 16 vCPUs (AMD EPYC).", "RPBE single point on a slab, with a search for lower electronic states, 2 runs (64 to 69 atoms): 32 to 47 s each on 16 vCPUs (AMD EPYC).", "rev-vdW-DF2 force constants of an adsorbate by finite differences in the DFT code (69 atoms): 433 s on 16 vCPUs (AMD EPYC)."]}